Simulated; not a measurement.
{"formula": "Sb(SO4)F3", "space_group": "P2_12_12_1", "property": "spin–orbit splittings at the band edges", "method": {"name": "r²SCAN with spin–orbit coupling", "program": "dft", "known_error": "In our tests on 11 semiconductors with no atom heavier than tellurium, r²SCAN's split-off energies were typically 5% under the measured ones (in Carrier and Wei, arXiv:cond-mat/0403409), while its gaps are usually too narrow, and its spin splittings have had only one test against measurement (Sakano et al., arXiv:1205.3005)."}, "notes": ["The bands, and so the gap, were made self-consistent with spin–orbit coupling, with no atom moved.", "The remaining notes are on the crystal's structure and ground state.", "The gap in r²SCAN+rVV10 is typically 20 to 30% too narrow, by our tests."], "caution": "The crystal's structure or ground state is in some doubt; see the notes after the results.", "values": {"r²SCAN_gap_without_the_coupling_eV": 3.86, "r²SCAN_gap_with_the_coupling_eV": 3.87, "valence_top_at": "Γ", "conduction_bottom_at": "Γ", "valence_spin_splitting_meV": 0, "valence_spin_splitting_coefficient_α_eV_Å": "under 0.05", "conduction_spin_splitting_meV": 0, "conduction_spin_splitting_coefficient_α_eV_Å": "under 0.05"}, "structure": {"cell": {"a": 5.706, "b": 8.361, "c": 10.012}, "sites": [["Sb", "4a", 0.2206, -0.0131, 0.5708], ["S", "4a", 0.0438, 0.8034, 0.8311], ["O", "4a", 0.1804, 0.2086, 0.6534], ["O", "4a", 0.0385, 0.923, 0.9445], ["O", "4a", 0.0085, 0.401, 0.7924], ["O", "4a", 0.2498, 0.2895, 0.3249], ["F", "4a", 0.0358, 1.04, 0.1906], ["F", "4a", 0.2401, 0.2141, -0.0061], ["F", "4a", 0.0309, 0.535, 1.0399]], "relaxed_in": "r²SCAN+rVV10", "starting_structure": "a calculated one from the Materials Project"}, "ground_state": {"method": "r²SCAN+rVV10", "program": "dft", "energy_above_hull_meV_per_atom": 0, "magnetic_order": "none"}, "notes_on_the_results": {"notes": ["Without the coupling, neither edge is a threefold level that lies clear of the other bands, so no split-off energy is given.", "Spins at the valence edge: the band's two branches lie within 1 meV of each other. Near Γ they have no splitting that is linear in k, or one with a coefficient under 0.05 eV Å.", "Spins at the conduction edge: the band's two branches lie within 1 meV of each other. Near Γ they have no splitting that is linear in k, or one with a coefficient under 0.05 eV Å. The fit gives about 0.024, which is too small to be resolved here.", "The remaining notes are on the crystal's structure and ground state.", "The crystal's relaxation moved far from the starting structure.", "The crystal's strongest bonds, judged by their lengths, formed chains before its relaxation, and now form a three-dimensional network."]}, "run_times": {"this_property": ["r²SCAN single point (36 atoms, 24 k-points): 25 s on 4 vCPUs (Intel Xeon).", "r²SCAN single point (36 atoms, 90 k-points): 18 s on 16 vCPUs (AMD EPYC).", "r²SCAN single point with band energies (36 atoms, 24 k-points, bands at 57 k-points): 30 s on 16 vCPUs (AMD EPYC).", "r²SCAN single point with band energies (36 atoms, 24 k-points, bands at 4 k-points): 32 s on 4 vCPUs (AMD EPYC).", "r²SCAN+SOC single point with band energies (36 atoms, 24 k-points, with a search for the band edges over many further k-points): 2.7 min on 16 vCPUs (AMD EPYC).", "Together these used 60 vCPU-minutes."]}}